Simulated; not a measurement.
{"formula": "La3Pd3In2Sn", "space_group": "Amm2", "property": "electric field gradients and quadrupole couplings", "method": {"name": "r²SCAN", "program": "our DFT code", "known_error": "In our tests on 74 crystals, 83 quadrupole couplings of various elements lay typically 10% from the measured ones, and within 25% four times in five, though small ones can be far off."}, "notes": ["The gradients are for atoms at rest. Vzz is the tensor's principal value of largest size. A coupling is the size of eQVzz/h, for the isotope's tabulated quadrupole moment Q (Stone, IAEA, INDC(NDS)-0833, 2021). A site's number counts its element's sites in the structure's order.", "Spin–orbit coupling is left out, which can move the gradients at and beside In and Sn. In our tests it moved some heavy elements' by next to nothing, and Bi's in Bi₂Se₃ by over half."], "caution": "Some of these results are doubtful; see the notes after them.", "structure": {"cell": {"a": 4.27, "b": 13.241, "c": 7.668}, "sites": [["La", "2a", 0, 0, 0], ["La", "4d", 0, 0.2071, 0.3738], ["Pd", "2a", 0, 0, 0.5779], ["Pd", "4e", 0.5, 0.1663, 0.0826], ["In", "4e", 0.5, 0.1211, 0.7052], ["Sn", "2b", 0.5, 0, 0.3402]], "relaxed_in": "r²SCAN", "starting_structure": "a guess, made by putting other elements into another crystal's structure, and relaxing or resizing it with learned potentials"}, "values": {"sites": {"La1": {"Vzz_1e21_V_per_m2": 8.59, "asymmetry": 0.61, "isotope": "139La", "quadrupole_coupling_size_MHz": 42.8, "highest_NQR_line_MHz": 8.81}, "La2": {"Vzz_1e21_V_per_m2": 7.27, "asymmetry": 0.62, "isotope": "139La", "quadrupole_coupling_size_MHz": 36.2, "highest_NQR_line_MHz": 7.45}, "Pd1": {"Vzz_1e21_V_per_m2": -1.84, "asymmetry": 0.55, "isotope": "105Pd", "quadrupole_coupling_size_MHz": 29.3, "highest_NQR_line_MHz": 8.35}, "Pd2": {"Vzz_1e21_V_per_m2": 16.4, "asymmetry": 0.1, "isotope": "105Pd", "quadrupole_coupling_size_MHz": 261, "highest_NQR_line_MHz": 78.2}, "In": {"Vzz_1e21_V_per_m2": 5.15, "asymmetry": 0.36, "Vzz_axis": "at 49° to its shortest bond (to Pd)", "isotope": "115In", "quadrupole_coupling_size_MHz": 96.2, "highest_NQR_line_MHz": 15.9}, "Sn": {"Vzz_1e21_V_per_m2": 11.5, "asymmetry": 0.4}}}, "ground_state": {"method": "r²SCAN", "program": "our DFT code", "energy_above_hull_meV_per_atom": 0, "magnetic_order": "none"}, "notes_on_the_results": {"notes": ["By Löwdin's projections, In's p orbital along the axis of Vzz holds 0.69 electrons, and the two across it 0.79 each on average. These counts move charge from anions to cations, so they compare only between sites with like neighbours, and to about 0.03 electron. In our tests an imbalance of under 0.2 electron followed the gradient poorly.", "The gradient at Pd1 and Pd2 is what is left of large parts that cancel. In our repeats of gradients over 0.3 × 10²¹ V/m² that passed our other checks, our DFT code's and VASP's sizes differed by over a quarter at 3 of 36 sites of Pd and 12 of 55 of Pt.", "At La1, La2, Pd1, Pd2 and Sn, a coarser mesh of k-points may change the gradient by up to a quarter, or by 0.04 × 10²¹ V/m² where it is small."]}, "run_times": {"this_property": ["Our DFT code, r²SCAN single point with electric field gradients, 2 runs (9 atoms): 28 s (960 k-points) and 51 s (1,920 k-points) on 16 vCPUs (AMD EPYC).", "Our DFT code, r²SCAN single point (9 atoms, 420 k-points): 63 s on 4 vCPUs (AMD EPYC).", "Together these used 25 vCPU-minutes."]}}